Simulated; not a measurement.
{"formula": "Ba2CaNi3F12", "space_group": "R-3m", "property": "electric field gradients and quadrupole couplings", "method": {"name": "r²SCAN+U (U = 2.4 eV on Ni)", "program": "our DFT code", "known_error": "In our tests on 74 crystals, none a known magnet or with a U, 83 quadrupole couplings lay typically 10% from the measured ones, but small ones can be far off, and in four salts with nearly degenerate d orbitals Fe's Mössbauer splittings were mostly 1.6 to 3 times too large."}, "notes": ["The gradients are for atoms at rest. Vzz is the tensor's principal value of largest size. A coupling is the size of eQVzz/h, for the isotope's tabulated quadrupole moment Q (Stone, IAEA, INDC(NDS)-0833, 2021). A site's number counts its element's sites in the structure's order.", "The gradient at Ni is less sure than the known error says. In our repeats of gradients over 0.3 × 10²¹ V/m² that passed our other checks, our DFT code's and VASP's sizes differed by over a quarter at 17 of 48 sites of Ni and 12 of 44 of Ir, against 4% of all others.", "The remaining notes are on the crystal's structure and ground state.", "In our tests on five chlorides and bromides, the gap in r²SCAN with a U was up to 1.5 eV too narrow. We have tested no fluoride, whose gap may be several eV too narrow.", "r²SCAN+U can choose the wrong magnetic order, or give one to a crystal that really has none."], "caution": "Some of these results are doubtful; see the notes after them.", "values": {"sites": {"Ba": {"Vzz_1e21_V_per_m2": -1.66, "asymmetry": 0.01, "Vzz_axis": "along c", "isotope": "137Ba", "quadrupole_coupling_size_MHz": 9.47, "highest_NQR_line_MHz": 4.74}, "Ca": {"Vzz_1e21_V_per_m2": 4.27, "asymmetry": 0.0, "isotope": "43Ca", "quadrupole_coupling_size_MHz": 4.21, "highest_NQR_line_MHz": 0.903}, "Ni": {"Vzz_1e21_V_per_m2": 0.74, "asymmetry": 0.29, "isotope": "61Ni", "quadrupole_coupling_size_MHz": 2.89, "highest_NQR_line_MHz": 1.46}, "F1": {"Vzz_1e21_V_per_m2": 5.36, "asymmetry": 0.85}, "F2": {"Vzz_1e21_V_per_m2": 4.84, "asymmetry": 0.62}}}, "structure": {"cell": {"a": 7.212, "c": 16.777}, "sites": [["Ba", "6c", 0, 0, 0.3883], ["Ca", "3a", 0, 0, 0], ["Ni", "9d", 0.5, 0, 0.5], ["F", "18h", 0.1375, 0.8625, 0.1411], ["F", "18h", 0.1486, 0.8514, 0.7141]], "relaxed_in": "r²SCAN+U (U = 2.4 eV on Ni)", "starting_structure": "a calculated one from the Alexandria database"}, "ground_state": {"method": "r²SCAN+U", "program": "our DFT code", "energy_above_hull_meV_per_atom": 92, "magnetic_order": "ferrimagnetic", "kind_of_order_is_decided_in_this_method": false}, "notes_on_the_results": {"notes": ["The gradients are those of the magnetic state, whose order, uneven filling of the orbitals or slight distortion can give a site a gradient or an asymmetry that the structure's symmetry forbids. Where it makes a site's atoms differ, the largest is given. Vzz runs from +5.12 to +5.36 at F1. An NQR line leaves out the hyperfine field of that order, which would split it.", "Where the asymmetry is near 1, Vzz's sign and axis say little.", "The remaining notes are on the crystal's structure and ground state.", "The magnetic order is undecided, since the lowest states are too close to rank with confidence."]}, "run_times": {"this_property": ["Our DFT code, r²SCAN+U single point with electric field gradients (18 atoms, 196 k-points, spin-polarised): 38 s on 16 vCPUs (AMD EPYC)."]}}